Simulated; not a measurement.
{"formula": "Nb3Ru3Pd2", "space_group": "Pmmm", "property": "plasma frequency and Fermi velocity", "method": {"name": "r²SCAN", "program": "The DFT code and BoltzTraP2 26.3.1", "known_error": "In our tests on 28 metals, its plasma frequencies missed the measured ones by 13% in the median and were mostly too high, most of all in the magnets Fe and FeSn, at 1.7 and 2.6 times the measured."}, "notes": ["BoltzTraP2 interpolated the bands from 729 irreducible k-points. The sums over the Fermi surface are at 300 K, without spin–orbit coupling. The plasma frequency is Drude's, unscreened. All electrons are taken to have one mean free path λ, which isn't calculated. Correlations that make electrons heavier are left out."], "structure": {"cell": {"a": 3.886, "b": 3.936, "c": 8.02}, "sites": [["Nb", "1a", 0, 0, 0], ["Nb", "2r", 0, 0.5, 0.2733], ["Ru", "1c", 0, 0, 0.5], ["Ru", "1f", 0.5, 0.5, 0], ["Ru", "1h", 0.5, 0.5, 0.5], ["Pd", "2s", 0.5, 0, 0.2564]], "relaxed_in": "r²SCAN", "starting_structure": "a calculated one from the Alexandria database"}, "values": {"plasma_frequency_eV": 5.12, "rms_fermi_velocity_1e5_m_per_s": 4.48, "resistivity_times_mean_free_path_1e-16_ohm_m2": 9.06, "lowest_plasma_frequency_eV": 4.39, "highest_plasma_frequency_eV": 5.52, "resistivity_times_mean_free_path_along_best_axis_1e-16_ohm_m2": 8.08, "resistivity_times_mean_free_path_along_worst_axis_1e-16_ohm_m2": 11.5}, "ground_state": {"method": "r²SCAN", "program": "dft", "energy_above_hull_meV_per_atom": 99, "magnetic_order": "none"}, "notes_on_the_results": {"notes": ["The plasma frequency is 5.52 eV along a, 5.39 along b and 4.39 along c, with a root mean square of 5.12. On their own k-mesh, these sums have 0.77 states per eV and atom at the Fermi level.", "The resistivity times λ is 8.08 × 10⁻¹⁶ Ω m² along a, 8.31 along b and 11.5 along c, with a harmonic mean of 9.06."]}, "run_times": {"this_property": ["r²SCAN single point with band energies (8 atoms, 392 k-points, bands at 117 k-points): 11 s on 4 vCPUs (AMD EPYC).", "r²SCAN single point with band energies, 4 runs (8 atoms, 392 k-points): from 6 s (bands at 294 k-points) to 20 s (bands at 320 k-points) on 16 vCPUs, summing to 45 s.", "BoltzTraP2, band interpolation and Boltzmann transport, 3 runs (8 atoms, 9 bands): from 7 s (117 irreducible k-points) to 8 s (729 irreducible k-points) on 4 vCPUs (AMD EPYC), summing to 23 s.", "Together these used 14 vCPU-minutes."]}}